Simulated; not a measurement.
{"material": "Mo(110) on CeO₂(111) (fluorite structure)", "family": "metal films on oxides and halides", "design": {"metal": "Mo(110)", "substrate": "CeO2(111)"}, "interface": "Mo(110) on CeO₂(111) (fluorite structure)", "metal_structure": "bcc", "model": "A clean film on a clean face, at 0 K. It is strained to a common cell with at least six of its atoms to a layer, and never to a smaller one or a multiple of that, even where the two lattices match, so it usually meets the face at many different sites. The work of adhesion is the work to part them, or twice the metal's surface energy if that is less. The contact angle follows from it by the Young–Dupré equation.", "method": "r²SCAN+rVV10 with PAW at 450 eV, in the DFT code. The learned potential PET-MAD searched for the face's reconstruction and the film's placing, and DFT relaxed the lowest that it found, with the ceramic's lower half held and the film's outer layers rigid. There is no dipole correction. Each material's crystal and surface energy, and an insulator's band edges, were calculated once beforehand, and aren't among this design's timed runs.", "check_against_measurements": {"summary": "The work of adhesion was compared with published wetting, mostly read at second hand (Harding 1970, Ogino 1973, Li 1992, Gladkikh 2015, and others). Nearly all is of liquid drops, whose works were divided by 0.78, the median ratio of the liquids' measured tensions to the calculated surface energies. On 46 pairs, changes were 0.73 J/m² off, against 0.84 for predicting none, but changes of substrate alone were no better than predicting none, and Fe, Co and Ni on silica came out about 1 J/m² too low. So the least change is supported only for a change of metal. A single contact angle, fitted to all pairs, does better, at 0.60. Pairs that reacted in the laboratory were left out, though some are allowed here, such as Ti on MgO. The angle was not scored, and the height and the barrier are unchecked. Three pairs that were found later, on Y₂O₃ and BaTiO₃, were missed by 0.4 to 0.6 J/m², and leave those figures nearly as they are. Only 16 of the listed crystals were compared, so the rest are unchecked, as are films of Sb, Bi and compounds.", "properties": {"work of adhesion": {"bar": "missed, with an error in a change of 0.73 J/m² where at most 0.45 was allowed, and 73% of signs right where 80% were needed", "least_change_taken_as_resolved": "0.8 J/m²"}}, "failed": {"a work of adhesion's change between two substrates": "an error in a change of 0.68 J/m², against a bar of 0.45 and 0.60 for predicting no change"}}, "warnings": ["A barrier below about 1 eV may be no barrier at all, since r²SCAN's Fermi level stops near its own conduction edge, which lies up to 0.8 eV below HSE06's.", "There is no Hubbard U, and no spin unless the metal is a magnet, so electrons that pass to the oxide's cations are poorly described."], "work_of_adhesion_J_per_m2": 2.5, "work_to_part_J_per_m2": 2.5, "work_to_part_before_sides_relax_J_per_m2": 3.94, "work_to_part_by_PET_MAD_J_per_m2": 2.24, "given_back_as_sides_relax_J_per_m2": {"film": 0.18, "ceramic": 1.27}, "contact_angle_degrees": 105, "metal_surface_energy_J_per_m2": 3.37, "ceramic_surface_energy_mean_of_both_faces_J_per_m2": 1.06, "first_layer_above_highest_ceramic_atom_angstrom": 1.42, "first_layer_to_nearest_ceramic_atom": {"Mo–O": {"least_angstrom": 1.97, "mean_angstrom": 2.15, "film_atoms": 11, "film_atoms_near_the_least": 11, "near_means_within_angstrom": 0.35}, "Mo–Ce": {"least_angstrom": 3.14, "mean_angstrom": 3.34, "film_atoms": 11, "film_atoms_near_the_least": 9, "near_means_within_angstrom": 0.35}}, "in_the_top_angstrom_of_a_cell_of_the_bare_face": "1 O and 1 Ce", "area_angstrom2": 76.4, "film_principal_strains": [0.0292, -0.0348], "angle_as_laid_between_film_shortest_in_plane_bond_and_face_shortest_repeat_degrees": 6.6, "k_mesh": [4, 2, 1], "electron_barrier_with_HSE06_edges_eV": 0.73, "ceramic_HSE06_gap_on_its_mesh_eV": 3.7, "barrier_range_over_the_middle_atoms_eV": 0.61, "barrier_definition": "The bulk's HSE06 conduction edge, lined up on the electrostatic potential at the slab's middle atoms, less the slab's r²SCAN+rVV10 Fermi level. The range is the span of those atoms' line-ups. That span is between single sites of a thin, relaxed slab, and isn't the mean's error. In 173 test designs the innermost atoms alone moved the mean by at most about 0.25 eV.", "bulk_HSE06_and_r2SCAN_edges_seconds_on_16_CPUs": 5, "structure_relaxed_by_PET_MAD": {"cell_angstrom": [[5.75, 3.32, 0.0], [-5.75, 9.959, 0.0], [0.0, 0.0, 27.705]], "elements": ["O", "O", "O", "O", "O", "O", "Ce", "Ce", "Ce", "Ce", "Ce", "Ce", "O", "O", "O", "O", "O", "O", "O", "O", "O", "O", "O", "O", "Ce", "Ce", "Ce", "Ce", "Ce", "Ce", "O", "O", "O", "O", "O", "O", "O", "O", "O", "O", "O", "O", "Ce", "Ce", "Ce", "Ce", "Ce", "Ce", "O", "O", "O", "O", "O", "O", "Mo", "Mo", "Mo", "Mo", "Mo", "Mo", "Mo", "Mo", "Mo", "Mo", "Mo", "Mo", "Mo", "Mo", "Mo", "Mo", "Mo", "Mo", "Mo", "Mo", "Mo", "Mo", "Mo", "Mo", "Mo", "Mo", "Mo", "Mo", "Mo", "Mo", "Mo", "Mo", "Mo", "Mo", "Mo", "Mo", "Mo", "Mo", "Mo", "Mo", "Mo", "Mo", "Mo", "Mo"], "positions_angstrom": [[-0.001, 8.852, 5.5], [-3.835, 8.852, 5.5], [1.915, 5.532, 5.5], [-1.918, 5.532, 5.5], [3.832, 2.213, 5.5], [-0.001, 2.213, 5.5], [-1.918, 7.746, 6.263], [-0.002, 11.066, 6.263], [-0.002, 4.426, 6.263], [1.915, 7.746, 6.263], [1.915, 1.107, 6.263], [3.832, 4.426, 6.263], [1.915, 9.959, 7.05], [-1.918, 9.959, 7.05], [3.832, 6.639, 7.05], [-0.001, 6.639, 7.05], [5.749, 3.319, 7.05], [1.915, 3.319, 7.05], [-1.918, 7.745, 8.576], [-0.001, 11.065, 8.576], [-0.001, 4.426, 8.576], [1.915, 7.745, 8.576], [1.915, 1.106, 8.576], [3.832, 4.426, 8.576], [-3.833, 6.639, 9.373], [-1.917, 9.959, 9.373], [-1.917, 3.32, 9.373], [-0.0, 6.639, 9.373], [0.0, 0.0, 9.373], [1.917, 3.32, 9.373], [0.005, 8.859, 10.23], [-3.827, 8.855, 10.249], [1.91, 5.529, 10.234], [-1.891, 5.563, 10.29], [-1.921, 12.153, 10.228], [-0.01, 2.199, 10.268], [1.881, 9.975, 11.949], [-1.906, 9.941, 11.862], [3.764, 6.661, 11.91], [0.078, 6.71, 11.941], [5.712, 3.209, 11.904], [1.977, 3.336, 11.824], [-0.023, 8.863, 12.506], [-3.822, 8.884, 12.536], [1.958, 5.475, 12.541], [-1.856, 5.577, 12.571], [3.788, 2.206, 12.541], [-0.016, 2.198, 12.509], [-1.884, 7.791, 13.778], [-0.276, 10.827, 14.036], [0.067, 4.375, 13.4], [2.169, 8.037, 14.12], [1.837, 1.137, 13.416], [3.825, 4.397, 13.796], [1.786, 6.521, 15.594], [3.547, 8.468, 15.704], [0.956, 9.424, 15.421], [5.038, 10.621, 15.496], [2.589, 11.459, 15.55], [0.075, 12.29, 15.57], [4.101, 13.637, 15.607], [1.491, 14.472, 15.377], [-1.078, 15.305, 15.558], [2.916, 16.761, 15.534], [6.065, 7.651, 15.351], [2.464, 4.845, 17.684], [4.081, 6.961, 17.708], [1.427, 7.867, 17.761], [5.638, 9.082, 17.762], [3.006, 9.998, 17.742], [0.422, 10.931, 17.755], [4.619, 12.129, 17.707], [1.976, 13.033, 17.734], [-0.621, 13.934, 17.69], [3.537, 15.138, 17.666], [0.925, 16.033, 17.719], [1.973, 6.376, 19.982], [3.542, 8.489, 19.982], [0.928, 9.394, 19.982], [5.11, 10.602, 19.982], [2.496, 11.507, 19.982], [-0.118, 12.412, 19.982], [4.064, 13.619, 19.982], [1.451, 14.525, 19.982], [-1.163, 15.43, 19.982], [3.019, 16.637, 19.982], [6.155, 7.584, 19.982], [2.496, 4.868, 22.205], [4.064, 6.98, 22.205], [1.451, 7.885, 22.205], [5.632, 9.093, 22.205], [3.019, 9.998, 22.205], [0.405, 10.903, 22.205], [4.587, 12.11, 22.205], [1.973, 13.016, 22.205], [-0.64, 13.921, 22.205], [3.542, 15.128, 22.205], [0.928, 16.034, 22.205]]}, "structure_relaxed_by_DFT": {"cell_angstrom": [[5.75, 3.32, 0.0], [-5.75, 9.959, 0.0], [0.0, 0.0, 27.705]], "elements": ["O", "O", "O", "O", "O", "O", "Ce", "Ce", "Ce", "Ce", "Ce", "Ce", "O", "O", "O", "O", "O", "O", "O", "O", "O", "O", "O", "O", "Ce", "Ce", "Ce", "Ce", "Ce", "Ce", "O", "O", "O", "O", "O", "O", "O", "O", "O", "O", "O", "O", "Ce", "Ce", "Ce", "Ce", "Ce", "Ce", "O", "O", "O", "O", "O", "O", "Mo", "Mo", "Mo", "Mo", "Mo", "Mo", "Mo", "Mo", "Mo", "Mo", "Mo", "Mo", "Mo", "Mo", "Mo", "Mo", "Mo", "Mo", "Mo", "Mo", "Mo", "Mo", "Mo", "Mo", "Mo", "Mo", "Mo", "Mo", "Mo", "Mo", "Mo", "Mo", "Mo", "Mo", "Mo", "Mo", "Mo", "Mo", "Mo", "Mo", "Mo", "Mo", "Mo", "Mo"], "positions_angstrom": [[-0.001, 8.852, 5.5], [-3.835, 8.852, 5.5], [1.915, 5.532, 5.5], [-1.918, 5.532, 5.5], [3.832, 2.213, 5.5], [-0.001, 2.213, 5.5], [-1.918, 7.746, 6.263], [-0.002, 11.066, 6.263], [-0.002, 4.426, 6.263], [1.915, 7.746, 6.263], [1.915, 1.107, 6.263], [3.832, 4.426, 6.263], [1.915, 9.959, 7.05], [-1.918, 9.959, 7.05], [3.832, 6.639, 7.05], [-0.001, 6.639, 7.05], [5.749, 3.319, 7.05], [1.915, 3.319, 7.05], [-1.918, 7.745, 8.576], [-0.001, 11.065, 8.576], [-0.001, 4.426, 8.576], [1.915, 7.745, 8.576], [1.915, 1.106, 8.576], [3.832, 4.426, 8.576], [-3.833, 6.639, 9.373], [-1.917, 9.959, 9.373], [-1.917, 3.32, 9.373], [0.0, 6.639, 9.373], [0.0, 0.0, 9.373], [1.917, 3.32, 9.373], [0.001, 8.86, 10.236], [-3.828, 8.862, 10.247], [1.914, 5.527, 10.231], [-1.894, 5.562, 10.269], [-1.921, 12.15, 10.233], [-0.017, 2.2, 10.243], [1.895, 9.978, 11.897], [-1.905, 9.939, 11.855], [3.778, 6.668, 11.873], [0.074, 6.704, 11.902], [5.71, 3.231, 11.87], [1.967, 3.326, 11.791], [-0.002, 8.867, 12.493], [-3.829, 8.893, 12.499], [1.955, 5.472, 12.506], [-1.844, 5.568, 12.532], [3.789, 2.199, 12.524], [-0.014, 2.212, 12.473], [-1.887, 7.749, 13.732], [-0.252, 10.829, 13.999], [0.077, 4.367, 13.362], [2.144, 8.062, 14.072], [1.829, 1.136, 13.384], [3.794, 4.407, 13.721], [1.814, 6.504, 15.549], [3.543, 8.478, 15.653], [0.943, 9.398, 15.44], [5.03, 10.613, 15.458], [2.615, 11.483, 15.512], [0.041, 12.312, 15.542], [4.093, 13.642, 15.566], [1.49, 14.484, 15.349], [-1.1, 15.343, 15.511], [2.943, 16.752, 15.507], [6.08, 7.643, 15.319], [2.471, 4.859, 17.67], [4.072, 6.967, 17.685], [1.43, 7.882, 17.718], [5.641, 9.084, 17.742], [3.015, 10.004, 17.706], [0.419, 10.942, 17.703], [4.61, 12.131, 17.684], [1.975, 13.046, 17.726], [-0.63, 13.939, 17.668], [3.532, 15.143, 17.656], [0.927, 16.04, 17.693], [1.974, 6.385, 19.924], [3.542, 8.498, 19.924], [0.928, 9.403, 19.924], [5.11, 10.61, 19.924], [2.496, 11.516, 19.924], [-0.117, 12.421, 19.924], [4.064, 13.628, 19.924], [1.451, 14.533, 19.924], [-1.163, 15.439, 19.924], [3.019, 16.646, 19.924], [6.155, 7.592, 19.924], [2.496, 4.876, 22.147], [4.064, 6.989, 22.147], [1.451, 7.894, 22.147], [5.633, 9.101, 22.147], [3.019, 10.006, 22.147], [0.406, 10.912, 22.147], [4.587, 12.119, 22.147], [1.974, 13.024, 22.147], [-0.64, 13.93, 22.147], [3.542, 15.137, 22.147], [0.928, 16.042, 22.147]]}, "notes_on_the_results": {"warnings": ["The ceramic's top, from which the height is taken, is at its highest O, and 0.83 Å above the bare face's. Of the atoms in its outer 1 Å, 6 of 6 O have risen by 0.12 to 0.83 Å. The rest have kept their heights within 0.1 Å.", "The ceramic itself would cleave for less than the work of adhesion, at 2.12 J/m²."]}, "run_times": ["search of a film's placings with PET-MAD (98 atoms): 97 s on 16 vCPUs (AMD EPYC).", "r²SCAN+rVV10 relaxation of a slab, 3 runs (54 to 98 atoms): 126 to 2,427 s each on 16 vCPUs (AMD EPYC).", "r²SCAN+rVV10 relaxation of a slab, 2 runs (44 atoms): 20 to 116 s each on 16 vCPUs (AMD EPYC).", "r²SCAN+rVV10 levels of a slab (98 atoms): 465 s on 16 vCPUs (AMD EPYC)."]}